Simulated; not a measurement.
{"formula": "VOSe", "space_group": "P3m1", "property": "optical response and colour of a metal", "method": {"name": "r²SCAN+rVV10", "program": "dft", "known_error": "In our tests on 21 metals, its reflectance near 633 nm missed the measured one by 4 percentage points in the median, but by 19 to 28 in copper, TiN and AuAl₂, and in an earlier test by 38 in VN."}, "notes": ["The spectrum is that of independent particles, without local fields or spin–orbit coupling. The free electrons' damping isn't calculated, but taken as 0.1 eV. The transitions between bands are smeared by 0.1 eV, and their lifetimes, which would smooth peaks and dips, are left out.", "A reflectance is a flat surface's at normal incidence, and the colour is that of its mirror reflection in daylight. They and ε are means over polarisations. The film is free-standing and has that mean ε, and the sunlight is AM1.5G. The sphere is far smaller than the wavelength, and a value for a range is a mean over photon energy. The dip is the lowest clear local minimum from 390 to 750 nm, and its place is only rough.", "These are the figures of the magnetic order that is given, and can change much with that order. The plasma energy and colour can be far off if the moments are false. Local fields would change ε most for light polarised perpendicular to its layers.", "The lowest plasmon is taken as the first energy at which ε₁ rises through zero with an ε₂ under 2, or under 5 if that zero is sharp. The strongest peak of energy loss can lie far higher. Over 8 eV ε₁ often grazes zero, so the plasmon can be many eV wide, and another zero could have counted. Its energy hasn't been tested against measurement.", "The remaining notes are on the crystal's structure and ground state.", "Without a U, r²SCAN+rVV10 can turn an insulating oxide or halide with moments into a metal.", "r²SCAN+rVV10 can give a metal moments that are too large, or that the real one lacks, and can choose the wrong order."], "structure": {"cell": {"a": 3.14, "c": 5.467}, "sites": [["V", "1a", 0, 0, 0], ["O", "1b", "1/3", "2/3", 0.1269], ["Se", "1c", "2/3", "1/3", 0.6755]], "relaxed_in": "r²SCAN+rVV10", "starting_structure": "a calculated one from the Alexandria database"}, "values": {"unscreened_plasma_energy_of_free_electrons_eV": 2.65, "least_unscreened_plasma_energy_over_polarisations_eV": 0.96, "polarisation_of_plasmon_and_onset": "across c", "lowest_plasmon_eV": 19.14, "interband_onset_eV": null, "reflectance_percent": {"450 nm": 37, "550 nm": 41, "633 nm": 33, "650 nm": 32}, "permittivity_at_633_nm": {"ε1": 6.4, "ε2": 6.8}, "dip_in_reflectance": {"wavelength_nm": 650, "reflectance_percent": 32}, "interband_ε2": {"0.5 eV": 36, "0.75 eV": 30, "1 eV": 13, "1.25 eV": 20, "1.5 eV": 9.7, "2 eV": 7.6, "3 eV": 7.4, "5 eV": 9.0}, "colour_CIELAB": {"L*": 69, "a*": -4, "b*": 3, "C*": 5}, "sunlight_absorbed_by_an_opaque_piece_percent": 58, "daylight_through_a_10_nm_film_percent": 42, "width_of_hyperbolic_range_eV": 0.0, "absorption_of_a_small_sphere_in_water_um2_per_um3": {"400 to 700 nm": 16, "700 to 1350 nm": 6.2}, "mean_interband_ε2_from_800_to_2500_nm": 21}, "ground_state": {"method": "r²SCAN+rVV10", "program": "dft", "energy_above_hull_meV_per_atom": 184, "magnetic_order": "ferromagnetic"}, "notes_on_the_results": {"notes": ["The free electrons' plasma energy is 2.65 eV (3.2 across c and 1.0 along c). The plasmon is given for light polarised across c, where the crystal conducts best. That polarisation's ε₁ first rises through zero at 1.02 eV, but with an ε₂ of 21 that is too damped to count as a plasmon. The lowest zero that is sharp, or has little loss, is the plasmon at 19.14 eV.", "Up to 8 eV, the mean ε₂ of the transitions between bands has local peaks of 35 at 0.6 eV, 12 at 2.2 eV and 12 at 4.8 eV. For light polarised across c, the ε₂ of the transitions between bands is already over 1 at 0.3 eV, the lowest energy that is looked at, so no onset is given. A clear window, in which it stays under 1 just above the plasmon, is looked for only where the plasmon lies under 5 eV.", "At 633 nm, depending on the polarisation, it reflects 35% across c and 28% along c, a contrast of 7 points.", "Between 0.5 and 5 eV, a small sphere of it in water absorbs with its most prominent peak at 4.00 eV, where its cross-section for each volume is 46 μm² per μm³ and ε is −0.37 + 5.1i for the polarisation that absorbs most. The sphere's plasmon needs ε₁ near −3.5 and a small ε₂.", "From 0.3 eV, the lowest energy that is looked at, to 1.02 eV, ε₁ is negative for one polarisation and positive for another, and that is the widest of several such stretches. But to count as hyperbolic it has to be larger in size than ε₂ in both, and no such range is 0.05 eV wide. Within that stretch it comes nearest at 0.84 eV, where ε is −16 + 30i across c and 6.0 + 1.5i along c."]}, "run_times": {"this_property": ["r²SCAN+rVV10 single point with independent-particle optics (3 atoms, 5,184 k-points, 39 bands, k·p interpolation between the k-points, spin-polarised): 29 s on 16 vCPUs (AMD EPYC)."]}}